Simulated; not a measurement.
{"property": "capture of carriers at a defect's level", "host": "Hf₀.₅Zr₀.₅O₂ in hafnia's polar orthorhombic form, with Hf and Zr in alternate (001) planes", "formula": "HfZrO4", "space_group": "Pc", "defect": "La on a site of Zr next to Ta on a site of Hf", "symbol": "La_Zr–Ta_Hf", "level": "(-2/-3)", "series": ["Capture at the levels of La_Zr–Ta_Hf in Hf₀.₅Zr₀.₅O₂ in hafnia's polar orthorhombic form, with Hf and Zr in alternate (001) planes", "Capture at the (-2/-3) level of La_Zr in Hf₀.₅Zr₀.₅O₂ in hafnia's polar orthorhombic form, with Hf and Zr in alternate (001) planes, alone and with a neighbouring defect", "Capture at the (-2/-3) level of Ta_Hf in Hf₀.₅Zr₀.₅O₂ in hafnia's polar orthorhombic form, with Hf and Zr in alternate (001) planes, alone and with a neighbouring defect"], "method": "Every value is calculated by DFT, and not measured, in our plane-wave PAW DFT code. Each is under its method's name: the screened hybrid HSE06; DD-r²SCAN, which is r²SCAN with a share of 1/ε∞ = 0.205 of unscreened exact exchange; the middle-range hybrid HISS; or plain r²SCAN, whose gap is too narrow. The cell has 144 sites, on r²SCAN's lattice, with one mean-value k-point and smooth cutoffs centred on 510 eV (HSE06 and HISS) and 540 eV (DD-r²SCAN and r²SCAN). Each charge's start came from a search of many sites, shapes and spins in r²SCAN and HSE06, on an earlier build. HSE06 relaxed those starts. To find two states that a downhill path joins, one charge's structure is then given the other charge and relaxed. Each method relaxed both states at those spins, and followed each along the line through the minima, with closed shells kept unpolarised. Lower electronic states were searched for at both minima's structures, and not at the other points. The points take a looser SCF tolerance than the default, which moved a test's energy by under 0.2 meV. Where the carrier leaves its orbital on the defect, the difference of the two curves is extended as a straight line. Levels have Kumagai and Oba's correction (Phys. Rev. B 89, 195205), and count from that method's own band edges. The ions beyond the cell are added, as a second vibration that a point charge displaces, to the relaxation energies, Huang–Rhys factors, light, barriers and cross-sections. Cross-sections follow Alkauskas, Yan and Van de Walle (Phys. Rev. B 90, 075202), on each method's anharmonic curves. All take HSE06's electron–phonon coupling with the bands within 26 meV of the edge, uncorrected for the cell's charge, and a point charge's Sommerfeld factor at HSE06's harmonic mean mass. That analysis is by our own code. There is no spin–orbit coupling, dispersion term, vibrational entropy or narrowing of the gap by vibrations.", "lab_check": {"result": "This kind missed most of the marks that were set before it was compared with measurements. Only its levels passed. The figures are HSE06's, mostly for Si, Ge and GaN, and no gate oxide or silicon nitride was checked.", "levels": "Passed in HSE06 and DD-r²SCAN, and missed in the other two. 55 of 57 were found, and missed by 0.13 eV on average (10% of the gap), and by up to 0.67. DD-r²SCAN's missed by 0.13, HISS's by 0.18 and r²SCAN's by 0.28. Differences within a host missed by 0.14 eV, which is 90% of their mean size, though those over 0.2 eV had the right sign in 93% of pairs. The only three in oxides (Ga₂O₃ and ZnO) were all about 0.4 eV too shallow (34 to 71% of their depth). HSE06's gaps of GaN and AlN are 8% too narrow, and the other hybrids' 5 to 16% too wide. Oxides' gaps may be further off.", "relaxation_energies": "Missed. 20 were too large by 0.17 eV on average (53% of the measured mean), as an offset and not a factor, and the other hybrids' were larger still. In GaN about 0.07 eV of that comes from how the measured ones are defined. Changes within a host were good to 28%, and those over 0.1 eV had the right sign in 96% of pairs. Ten phonon energies were 37% too low, largely as they leave out the ions beyond the cell.", "light": "Missed. All 16 energies were too low, by 0.45 eV on average (17%; DD-r²SCAN's missed by 12% and HISS's by 11%) and by up to 1.3 in ZnO, though changes over 0.2 eV within a host all had the right sign. Ten widths in GaN were within 11% on average, but their order was unreliable.", "cross_sections": "Missed badly. 30 of 44 got a value. The 16 that release under three times their relaxation energy were off by a median factor of 10, and by up to 10⁵. The other 14 were off by a median factor of about 6,000, and by up to 10¹⁰ or more, nearly all too low, as were all 7 at attractive centres.", "barriers": "Missed. The cross-sections' own had a value for only 11, which missed by 0.02 eV on average, or as much as their size. Of the 16 classical barriers on the curves, 8 were under 0.1 eV, and the rest were 0.12 to 2.3 eV. So a high barrier or a small cross-section here doesn't show that the real capture is slow."}, "known_error": "A random sample, of 69 levels of 25 defects, was repeated in HSE06 in a cell about twice as large, at one k-point. In gaps over 2 eV the levels moved by 0.3% of the gap on average, the relaxation energies by 1.5% of their mean and the barriers by 5% of theirs. In narrower gaps those were 1.3%, 7% and 27%, the last mostly in a few cases. Cross-sections typically moved under twofold, but at worst by over 10⁵ (in Ge). By the later, fuller set of those repeats, about one in nine distances between the minima, and one in seven Huang–Rhys factors, moved by 10% or more. Searching 26 crossings in all coordinates changed their barriers by about 20% of their mean, and lowered 5 by over 0.1 eV. In a small cell, VASP's HSE06 repeated 172 sums of the two relaxation energies to 0.3% of their mean in the wider gaps, and to 0.5% in the narrower. In one more it ended in another electronic state, and was 55% higher. A barrier that rests on an extended curve is rough. Searching 61 defects again, with three times the random moves, found a lower state at 7 of their 183 stable charges (4%).", "definitions": "Q is the mass-weighted distance along the straight line from the higher charge's minimum (x = 0) to the lower's (x = 1). A charge's relaxation energy is its energy at the other's structure above its own minimum. Its phonon energy is from the cell's curvature along Q about that minimum, and its Huang–Rhys factor counts the phonons in its relaxation. A barrier on the curves is the least classical energy at which the two states meet, with the carrier at its band's edge. Tunnelling or a crossing off the line can make a real activation energy far lower, and a repulsive centre's field adds to it. Marcus's is (released − λ)²/4λ, for the mean relaxation energy λ, where the two are within twofold. A capture is inverted if it releases more than the final charge's relaxation energy. Light's energies are vertical ones, between the level and that band's edge. They're given where they lie in the gap and both charges keep the carrier on the defect, and don't show that it glows. A width is at half height, for a Gaussian. It takes one vibration along the line for all those in the cell, and so is narrower than they would give wherever soft and stiff ones both take part. A cross-section is for direct capture by many phonons alone, into one final structure, and is the coefficient over √(3kT/m), with the density-of-states mass. It leaves out capture through excited or hydrogen-like states, other vibrations, Auger capture and light, so a real one can be far larger. The carrier is taken to be in its band, though many oxides trap holes by themselves. A host's atom between the sites, with an empty site beside it, has sometimes just swung aside by about 1 Å, with its bonds whole. A small v is a vacancy.", "notes_with_values_in_HSE06_unless_they_name_another_method": ["In this host HSE06 traps a hole with no defect, about 0.35 eV from its band's edge. So a defect binds one only by as much as its level is deeper than that.", "Some of these results are doubtful; see the notes after them."], "band_gap_eV": {"HSE06": 5.62, "DD-r²SCAN": 6.33, "HISS": 6.49, "r²SCAN": 4.47}, "level_above_valence_band_eV": {"HSE06": 5.15, "DD-r²SCAN": 5.53, "HISS": 5.86, "r²SCAN": 4.34}, "distance_between_the_minima_u½Å": {"HSE06": 4.15, "DD-r²SCAN": 4.19, "HISS": 4.31, "r²SCAN": 4.1}, "longest_move_of_an_atom_Å": {"HSE06": 0.24, "DD-r²SCAN": 0.24, "HISS": 0.24, "r²SCAN": 0.23}, "part_of_each_relaxation_energy_from_ions_beyond_the_cell_eV": 0.29, "states": [{"charge": -2, "net_spin_μB": 0, "structure_in_HSE06": "One La lies on a 7-fold site of Zr, with 8 O at 2.22 to 2.64 Å. One Ta lies 0.46 Å from a 7-fold site of Hf, with 6 O at 1.99 to 2.23 Å. Those two atoms are 3.66 Å apart.", "relaxation_energy_eV": {"HSE06": 0.94, "DD-r²SCAN": 0.99, "HISS": 1.02, "r²SCAN": 0.89}, "phonon_energy_meV": {"HSE06": 19, "DD-r²SCAN": 19, "HISS": 20, "r²SCAN": 18}, "Huang_Rhys_factor": {"HSE06": 39.0, "DD-r²SCAN": 40.0, "HISS": 41.0, "r²SCAN": 37.0}}, {"charge": -3, "net_spin_μB": 1, "structure_in_HSE06": "One La lies on a 7-fold site of Zr, with 8 O at 2.23 to 2.58 Å. One Ta lies 0.56 Å from a 7-fold site of Hf, with 6 O at 2.01 to 2.38 Å and 1 Zr at 2.93 Å. Those two atoms are 3.61 Å apart.", "relaxation_is_a_rough_one_from_an_extended_curve_in": "r²SCAN", "relaxation_energy_eV": {"HSE06": 0.88, "DD-r²SCAN": 0.93, "HISS": 0.95, "r²SCAN": 0.8}, "phonon_energy_meV": {"HSE06": 19, "DD-r²SCAN": 20, "HISS": 20, "r²SCAN": 19}, "Huang_Rhys_factor": {"HSE06": 34.0, "DD-r²SCAN": 36.0, "HISS": 37.0, "r²SCAN": 31.0}}], "electron_capture": {"reaction": "La_Zr–Ta_Hf(-2) + e⁻ → La_Zr–Ta_Hf(-3)", "centre": "repulsive", "energy_released_eV": {"HSE06": 0.46, "DD-r²SCAN": 0.81, "HISS": 0.63, "r²SCAN": 0.13}, "barrier_on_the_curves_eV": {"HSE06": 0.06, "DD-r²SCAN": 0.01, "HISS": 0.03}, "Marcus's_barrier_eV": {"HSE06": 0.06, "DD-r²SCAN": 0.01, "HISS": 0.03, "r²SCAN": 0.15}, "absorbed_light_that_frees_the_carrier_eV": {"HSE06": 1.41, "DD-r²SCAN": 1.8, "HISS": 1.66, "r²SCAN": 1.02}, "doubts_on_the_cross_section": "With the coupling at La_Zr–Ta_Hf(-2) instead, HSE06 gives 1.2e-18 cm².", "direct_multiphonon_cross_section_at_300_K_cm²": {"HSE06": 8.1e-20, "DD-r²SCAN": 6.5e-19, "HISS": 2.4e-19, "r²SCAN": 1.2e-21}, "its_range_among_the_hybrids_in_decades": 0.9, "in_HSE06": {"coupling_eV_per_u½Å": 0.0058, "coupling_taken_at": "La_Zr–Ta_Hf(-3)", "Sommerfeld_factor_at_300_K": 0.0004, "coefficient_at_300_K_cm³_per_s": 7e-13, "cross_section_cm²": {"150 K": 4.1e-21, "450 K": 3.2e-19}, "its_activation_energy_near_300_K_eV": 0.1}}, "hole_capture": {"reaction": "La_Zr–Ta_Hf(-3) + h⁺ → La_Zr–Ta_Hf(-2)", "centre": "attractive", "energy_released_eV": {"HSE06": 5.15, "DD-r²SCAN": 5.53, "HISS": 5.86, "r²SCAN": 4.34}, "barrier_on_the_curves_eV": {"HSE06": "over 2.5", "DD-r²SCAN": "over 2.5", "HISS": "over 2.5", "r²SCAN": "over 2.5"}, "Marcus's_barrier_eV": {"HSE06": "over 2.5", "DD-r²SCAN": "over 2.5", "HISS": "over 2.5", "r²SCAN": "over 2.5"}, "emitted_light_eV": {"HSE06": 4.21, "DD-r²SCAN": 4.53, "HISS": 4.84, "r²SCAN": 3.45}, "its_width_at_0_K_eV": {"HSE06": 0.44, "DD-r²SCAN": 0.45, "HISS": 0.45, "r²SCAN": 0.44}, "doubts_on_the_cross_section": "In HSE06 the capture releases over three times its relaxation energy, where one vibration gives far too little, and other routes usually take over. An attractive centre often captures much faster through its hydrogen-like states.", "direct_multiphonon_cross_section_at_300_K_cm²": {"HSE06": "under 1e-24", "DD-r²SCAN": "under 1e-24", "HISS": "under 1e-24", "r²SCAN": "under 1e-24"}, "in_HSE06": {"coupling_eV_per_u½Å": 0.0089, "coupling_taken_at": "La_Zr–Ta_Hf(-2)", "Sommerfeld_factor_at_300_K": 27.0}}, "agreement_between_methods": {"the_level_lies": {"in the gap's upper half": "HSE06, DD-r²SCAN, HISS and r²SCAN"}, "the_lower_barrier_on_the_curves_is": {"the electron's": "HSE06, DD-r²SCAN, HISS and r²SCAN"}, "the_electron's_capture_is": {"not inverted": "HSE06, DD-r²SCAN, HISS and r²SCAN"}, "the_hole's_capture_is": {"inverted": "HSE06, DD-r²SCAN, HISS and r²SCAN"}, "range_of_λ_among_the_hybrids_as_percent_of_its_mean": 7}, "atoms_in_HSE06": {"orbital_that_takes_the_carrier": "By Löwdin's projections at x = 0.5 and one k-point, which can make like atoms differ, it has 62% on Ta1 (mostly d) and 7% on Hf1 (mostly d), and 3% on the half of the atoms that is furthest from the defect.", "bonds_and_near_distances_that_change_most_Å_from_-2_to_-3": ["Hf1–O15 2.171 → 2.428", "O7–Ta1 2.234 → 2.379", "O2–Hf2 3.103 → 2.982", "O4–Ta1 2.078 → 2.194", "Hf1–O16 2.212 → 2.313", "O13–Ta1 2.935 → 3.020"], "columns": "atom | place at x = 0, in Å from the defect's middle | move to x = 1, in Å | moments at x = 0 and 1, in μB | Bader charges likewise", "nearest_atoms": ["La1 | -0.29 1.22 -1.33 | 0.01 0.00 -0.01 | 0.00 0.01 | 2.19 2.18", "Ta1 | 0.29 -1.22 1.33 | 0.07 0.12 0.00 | 0.00 0.57 | 2.35 1.96", "O1 | -0.90 0.30 0.89 | -0.04 0.04 -0.04 | 0.00 0.04 | -1.35 -1.36", "O2 | 0.29 -0.45 3.22 | -0.03 -0.04 0.10 | 0.00 0.03 | -1.34 -1.35", "O3 | 1.51 -0.11 0.07 | 0.00 -0.02 -0.14 | 0.00 0.03 | -1.39 -1.38", "O4 | 0.96 -2.59 -0.08 | 0.05 -0.01 -0.05 | 0.00 0.01 | -1.40 -1.40", "O5 | 1.11 -2.83 2.43 | 0.01 0.04 -0.02 | 0.00 0.02 | -1.38 -1.39", "O6 | 0.57 -0.53 -2.38 | 0.01 0.02 -0.06 | 0.00 0.00 | -1.35 -1.35", "O7 | -1.42 -2.29 2.29 | -0.04 0.02 0.03 | 0.00 0.01 | -1.38 -1.37", "O8 | 1.09 2.53 -0.03 | -0.01 -0.02 0.03 | 0.00 0.00 | -1.38 -1.38", "O9 | -2.28 0.27 -2.25 | -0.01 0.01 0.00 | 0.00 0.00 | -1.37 -1.37", "O10 | -1.72 2.73 -0.05 | 0.00 0.02 -0.02 | 0.00 0.00 | -1.39 -1.39", "O11 | 1.29 2.48 -2.75 | 0.01 0.00 0.01 | 0.00 0.00 | -1.38 -1.38", "O12 | -1.55 2.81 -2.76 | 0.00 0.00 -0.01 | 0.00 0.00 | -1.40 -1.40", "O13 | -1.80 -2.45 -0.32 | 0.01 0.02 0.00 | 0.00 0.00 | -1.35 -1.35", "Zr1 | 2.19 -1.31 3.59 | 0.01 -0.01 0.03 | 0.00 0.03 | 2.48 2.47", "Hf1 | 2.56 1.37 1.13 | -0.11 -0.18 0.10 | 0.00 0.11 | 2.75 2.57", "O14 | 3.06 0.44 2.97 | -0.02 0.03 0.15 | 0.00 0.00 | -1.39 -1.38", "O15 | 3.64 2.73 -0.17 | 0.02 0.01 -0.02 | 0.00 0.00 | -1.39 -1.39", "Hf2 | -0.05 -1.33 6.17 | 0.00 -0.01 -0.01 | 0.00 0.00 | 2.77 2.77", "O16 | 3.77 2.75 2.35 | -0.02 -0.02 0.01 | 0.00 0.00 | -1.39 -1.39"]}, "curves_in_HSE06": {"columns": "x | Q in u½Å | the cell's energy in eV above its own minimum, of La_Zr–Ta_Hf(-2) | of La_Zr–Ta_Hf(-3). Brackets mark a point that the curve leaves out, as one charge's electrons are changing their state there or before it, and a dash one that wasn't obtained.", "points": ["-1.51 | -6.28 | 2.644 | –", "-1.18 | -4.90 | 1.442 | –", "-0.84 | -3.48 | 0.646 | –", "-0.46 | -1.91 | 0.172 | (0.895)", "0.00 | 0.00 | 0.000 | 0.598", "0.25 | 1.04 | 0.043 | 0.357", "0.50 | 2.08 | 0.165 | 0.169", "0.75 | 3.12 | 0.367 | 0.045", "1.00 | 4.15 | 0.658 | 0.000", "1.45 | 6.02 | 1.458 | 0.173", "1.82 | 7.56 | 2.465 | 0.632", "2.18 | 9.06 | 3.827 | 1.430", "2.54 | 10.55 | 5.611 | 2.632"]}, "host_crystal": {"primitive_cell_Å": ["0.0000 5.0511 0.0000", "-0.0077 0.0000 5.0781", "5.2654 0.0000 -0.0080"], "supercell_matrix": [[-2, 1, -1], [1, -2, -1], [-1, -2, 1]], "nearest_image_Å": 12.5, "means_over_directions_in_r²SCAN": {"optical_permittivity": 4.88, "static_permittivity": 23.6, "mean_longitudinal_optical_phonon_meV": 83}, "masses_of_one_band_and_valley_in_HSE06": {"electron": {"density_of_states": 1.8, "harmonic_mean": 1.8}, "hole": {"density_of_states": 2.5, "harmonic_mean": 1.7}}}, "notes_on_the_results": {"notes_with_values_in_HSE06_unless_they_name_another_method": ["La_Zr–Ta_Hf(-2) is never the lowest charge (a negative U), by at least 0.02 eV: -1 and -4 are equal at 5.16 eV from the valence band's edge.", "In the search for starts La_Zr–Ta_Hf(-2) had another spin within 0.1 eV, so its spin is undecided.", "La_Zr–Ta_Hf(-3) is never the lowest charge (a negative U), by at least 0.01 eV: -1 and -4 are equal at 5.16 eV from the valence band's edge."]}, "run_times": ["HSE06 relaxation and search for lower electronic states in our DFT code, 3 runs (144 atoms): 38 to 48 s each on one H100.", "HSE06 in our DFT code: both charges' relaxations, the points of both curves, and the searches for lower electronic states (144 atoms): 241 s on one H100.", "HSE06 relaxation of the perfect supercell, and band edges in the primitive cell, in our DFT code (144 atoms): 24 s on one H200.", "HSE06 electron–phonon couplings with the band edges in our DFT code (144 atoms): 148 s on one H100.", "DD-r²SCAN in our DFT code: both charges' relaxations, the points of both curves, and the searches for lower electronic states (144 atoms): 438 s on one H100.", "DD-r²SCAN relaxation of the perfect supercell, and band edges in the primitive cell, in our DFT code (144 atoms): 24 s on one H200.", "HISS in our DFT code: both charges' relaxations, the points of both curves, and the searches for lower electronic states (144 atoms): 396 s on one H100.", "HISS relaxation of the perfect supercell, and band edges in the primitive cell, in our DFT code (144 atoms): 34 s on one H200.", "r²SCAN in our DFT code: both charges' relaxations, the points of both curves, and the searches for lower electronic states (144 atoms): 2,851 s on 32 vCPUs (Intel Xeon Platinum 8259CL).", "r²SCAN relaxation of the perfect supercell, and band edges in the primitive cell, in our DFT code (144 atoms): 17 s on 32 vCPUs (AMD EPYC)."]}